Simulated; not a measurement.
{"series": "Core levels after a step on bare Mo(110): M(C₅H₅)₂ dissociates at its bond to Cp", "what_changes": "the central atom M", "about": "These values are gathered from the members' own records, and the series may have further members that aren't given here. A pair of members is compared in the methods that have both. The methods disagree on it if two put it in opposite orders, each by more than any stated margin, and it's otherwise too close to tell if one is within that margin. Signs are counted likewise. A percentage is null where the mean size is within the margin. Agreement between methods doesn't show that they're right.", "quantities": [{"quantity": "C 1s binding energy from the Fermi level, in eV", "methods_and_checks": ["Plane-wave PAW DFT in VASP 6.6.1, as the difference of total energies with and without a core hole, corrected on a surface for the hole's periodic images. Each functional takes the same structure, which r²SCAN+rVV10 in our DFT code relaxed, mostly from a learned potential's proposal. Each element's binding energies are tied to one measured line, so the functionals' agreement on their size shows little, and it's their changes between members that test them. The runs have a frozen core, and on our test molecules r²SCAN's 2p shifts of Al, Si, P and S were on average 6 to 7% larger than all-electron PySCF's, by up to 0.6 eV, and some metals' were off by as large a share or more. A small shift whose initial- and final-state parts nearly cancel can be off by a larger one. A member with unlike atoms of an element gives the sort that its note names. Unless the quantity names an element, that atom can be of another element from one member to the next, as the one that binds comes first. Outside metals each face has its own zero, its vacuum level, so a change of binding energy between faces includes that of their potentials, and spectra wouldn't show it as it stands. Members can differ in their site and coverage, and their own records have the known errors."], "members": [{"member": "Co", "note": "1s of C in C5H5, bonded to H and 2 C, and to 2 Mo of the surface; its sort is unchecked against measurements", "r²SCAN": 284.27, "RPBE": 284.3, "PBEsol": 284.41}, {"member": "Ru", "note": "1s of C in C5H5, bonded to H and 2 C, and to 2 Mo of the surface; its sort is unchecked against measurements", "r²SCAN": 284.24, "RPBE": 284.27, "PBEsol": 284.39}], "agreement": {"margin": 0.1, "all methods": {"on_each_member's_sign": {"agree": 2, "disagree": 0}, "on_each_pair's_order": {"agree": 0, "disagree": 0, "too_close_to_tell": 1}}, "RPBE against r²SCAN": {"on_each_member's_sign": {"agree": 2, "disagree": 0}, "on_each_pair's_order": {"agree": 0, "disagree": 0, "too_close_to_tell": 1}, "mean_difference": 0.03, "mean_absolute_difference_as_percent_of_the_mean_size": 0.0, "mean_absolute_difference_in_changes_between_members_as_percent_of_their_mean_size": null}, "PBEsol against r²SCAN": {"on_each_member's_sign": {"agree": 2, "disagree": 0}, "on_each_pair's_order": {"agree": 0, "disagree": 0, "too_close_to_tell": 1}, "mean_difference": 0.145, "mean_absolute_difference_as_percent_of_the_mean_size": 0.1, "mean_absolute_difference_in_changes_between_members_as_percent_of_their_mean_size": null}}}, {"quantity": "shift from the substrate's own line, of a surface atom that the species has changed, in eV", "methods_and_checks": ["Plane-wave PAW DFT in VASP 6.6.1, as the difference of total energies with and without a core hole, corrected on a surface for the hole's periodic images. Each functional takes the same structure, which r²SCAN+rVV10 in our DFT code relaxed, mostly from a learned potential's proposal. Each element's binding energies are tied to one measured line, so the functionals' agreement on their size shows little, and it's their changes between members that test them. The runs have a frozen core, and on our test molecules r²SCAN's 2p shifts of Al, Si, P and S were on average 6 to 7% larger than all-electron PySCF's, by up to 0.6 eV, and some metals' were off by as large a share or more. A small shift whose initial- and final-state parts nearly cancel can be off by a larger one. A member with unlike atoms of an element gives the sort that its note names. Unless the quantity names an element, that atom can be of another element from one member to the next, as the one that binds comes first. Outside metals each face has its own zero, its vacuum level, so a change of binding energy between faces includes that of their potentials, and spectra wouldn't show it as it stands. Members can differ in their site and coverage, and their own records have the known errors."], "members": [{"member": "Co", "note": "3d5/2 of surface Mo bonded to 10 Mo, and to 3 C of the species; its sort is unchecked against measurements", "r²SCAN": -0.11, "RPBE": -0.12, "PBEsol": -0.11}, {"member": "Ru", "note": "3d5/2 of surface Mo bonded to 10 Mo, and to 3 C of the species; its sort is unchecked against measurements", "r²SCAN": -0.12, "RPBE": -0.13, "PBEsol": -0.12}], "agreement": {"margin": 0.1, "all methods": {"on_each_member's_sign": {"agree": 2, "disagree": 0}, "on_each_pair's_order": {"agree": 0, "disagree": 0, "too_close_to_tell": 1}}, "RPBE against r²SCAN": {"on_each_member's_sign": {"agree": 2, "disagree": 0}, "on_each_pair's_order": {"agree": 0, "disagree": 0, "too_close_to_tell": 1}, "mean_difference": -0.01, "mean_absolute_difference_as_percent_of_the_mean_size": 8.7, "mean_absolute_difference_in_changes_between_members_as_percent_of_their_mean_size": null}, "PBEsol against r²SCAN": {"on_each_member's_sign": {"agree": 2, "disagree": 0}, "on_each_pair's_order": {"agree": 0, "disagree": 0, "too_close_to_tell": 1}, "mean_difference": 0.0, "mean_absolute_difference_as_percent_of_the_mean_size": 0.0, "mean_absolute_difference_in_changes_between_members_as_percent_of_their_mean_size": null}}}]}